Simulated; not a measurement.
{"title": "C in place of Si, by its depth in H-covered Si(001)-2×1, strained by −3.0% in its plane", "sort": "surface segregation", "process": "epitaxy on Si from the vapour, or its doping, pretreatment or contamination", "equation": "C (deep) + Si (shallow) → C (shallow) + Si (deep)", "surface": "H-covered Si(001)-2×1, strained by −3.0% in its plane: rows of dimers, eight to a cell. Each dangling bond bears H.", "series": [{"series": "surface segregation, as the strain changes (dopant: C; crystal: Si; face: (001)-2×1; cover: H)", "what_changes": "the strain", "here": "strained by −3.0% in its plane"}, {"series": "surface segregation, as the dopant changes (crystal: Si; face: (001)-2×1; cover: H; strain: strained by −3.0% in its plane)", "what_changes": "the dopant", "here": "C"}, {"series": "surface segregation, as the cover changes (dopant: C; crystal: Si; face: (001)-2×1; strain: strained by −3.0% in its plane)", "what_changes": "the cover", "here": "H"}], "method": {"slab": "The slab has 14 atomic layers, and was built, before its strain, at the bulk's r²SCAN+rVV10 lattice constants. Its lowest two layers are held, as is the underside's ending of H. The top's reconstruction and cover were chosen, and weren't tested against others. The dopant was relaxed from the lattice's sites. No other form, such as an interstitial, was searched for. For this record DFT relaxed all but the 64 held atoms of the slab's 272 (Si₂₂₃CH₄₈), in a periodic cell of 14.91 by 14.91 Å at 90° (2.22 nm²) that is 32.5 Å high.", "dft": "Plane-wave PAW DFT in our DFT code, with a cutoff of 510 eV (around which the plane waves fade out), the single k-point (0.25, 0.25), Gaussian smearing of 0.02 eV and a dipole correction. Structures were converged on r²SCAN+rVV10's own forces, to 0.03 eV/Å unless a doubt says otherwise, by our optimiser, in which a learned potential only chooses the next point. Each energy is then a single point with a search for lower electronic states, magnetic ones included. The values in HSE06-D3(BJ), rev-vdW-DF2 and RPBE are such single points on r²SCAN+rVV10's structures, and not those methods' own minima or saddles. RPBE has no dispersion term, so can put a state that dispersion binds, as it does a large adsorbed molecule, far too high.", "search": "Each slab was relaxed by DFT from the built lattice, with no search for rebuilt forms, so a lower form may exist."}, "known_errors": ["This sort of step missed our check against measurements. Against 6 measured segregation enthalpies on Si(001) and Ge(001), r²SCAN+rVV10 was off by 0.29 eV on average (53% of their mean size), and too low in 4. On the same structures the error was 0.30 eV (53%) in HSE06-D3(BJ), 0.26 eV (47%) in rev-vdW-DF2, 0.28 eV (51%) in RPBE. Of 9 differences over 0.3 eV between those cases, r²SCAN+rVV10 had the right sign in 8, and was off by 0.39 eV (72%) on average. The references are all one laboratory's, from growth that may not have reached equilibrium, and no compound was checked.", "On our structures, mostly of non-metals, VASP's single points repeated 133 of r²SCAN+rVV10's barriers to 0.008 eV on average (1% of their mean size), and 159 reaction energies to 0.012 eV (1%). A finer k-mesh moved such values by under 0.01 eV on average (under 1%), and by 0.17 eV at most.", "Segregation energies can depend more on the k-mesh than that average, where the dopant gives a carrier. A dopant can also give its carrier to the surface's own states, and its energy then needn't have levelled off by the deep reference's layer.", "Energies are electronic ones, extrapolated to no smearing, with no zero-point, thermal or entropy terms and no spin–orbit coupling. They hold for this slab and coverage, and the slab's size wasn't varied for this case."], "values": [{"quantity": "segregation energy to the top atomic layer", "definition": "The neutral slab's energy with the C atom there, less that with it in the ninth atomic layer, so it's negative where the shallower site is favoured. There is one C atom to 222 Å² of the face, so neither state is the dilute bulk's. In a covered site the C atom starts bonded to that site's H.", "eV": {"r²SCAN+rVV10": -0.75, "HSE06-D3(BJ)": -0.82, "rev-vdW-DF2": -0.67, "RPBE": -0.77}, "agreement": "The slab's 3 methods with dispersion agree on the sign, and span 0.15 eV, or 20% of r²SCAN+rVV10's value. RPBE, without dispersion, has the same sign as r²SCAN+rVV10."}, {"quantity": "segregation energy to the second atomic layer", "definition": "As for the value before, at this site.", "eV": {"r²SCAN+rVV10": -0.56, "HSE06-D3(BJ)": -0.57, "rev-vdW-DF2": -0.52, "RPBE": -0.54}, "agreement": "The slab's 3 methods with dispersion agree on the sign, and span 0.05 eV, or 9% of r²SCAN+rVV10's value. RPBE, without dispersion, has the same sign as r²SCAN+rVV10."}, {"quantity": "segregation energy to the third atomic layer (between the dimer rows)", "definition": "As for the value before, at this site.", "eV": {"r²SCAN+rVV10": 0.32, "HSE06-D3(BJ)": 0.31, "rev-vdW-DF2": 0.28, "RPBE": 0.28}, "agreement": "The slab's 3 methods with dispersion agree on the sign, and span 0.04 eV, or 12% of r²SCAN+rVV10's value. RPBE, without dispersion, has the same sign as r²SCAN+rVV10."}, {"quantity": "segregation energy to the third atomic layer (under a dimer row)", "definition": "As for the value before, at this site.", "eV": {"r²SCAN+rVV10": -0.56, "HSE06-D3(BJ)": -0.58, "rev-vdW-DF2": -0.52, "RPBE": -0.53}, "agreement": "The slab's 3 methods with dispersion agree on the sign, and span 0.06 eV, or 11% of r²SCAN+rVV10's value. RPBE, without dispersion, has the same sign as r²SCAN+rVV10."}, {"quantity": "segregation energy to the fourth atomic layer (between the dimer rows)", "definition": "As for the value before, at this site.", "eV": {"r²SCAN+rVV10": 0.23, "HSE06-D3(BJ)": 0.24, "rev-vdW-DF2": 0.21, "RPBE": 0.21}, "agreement": "The slab's 3 methods with dispersion agree on the sign, and span 0.03 eV, or 13% of r²SCAN+rVV10's value. RPBE, without dispersion, has the same sign as r²SCAN+rVV10."}, {"quantity": "segregation energy to the fourth atomic layer (under a dimer row)", "definition": "As for the value before, at this site.", "eV": {"r²SCAN+rVV10": -0.42, "HSE06-D3(BJ)": -0.44, "rev-vdW-DF2": -0.39, "RPBE": -0.4}, "agreement": "The slab's 3 methods with dispersion agree on the sign, and span 0.05 eV, or 12% of r²SCAN+rVV10's value. RPBE, without dispersion, has the same sign as r²SCAN+rVV10."}, {"quantity": "segregation energy to the sixth atomic layer", "definition": "As for the value before, at this site.", "eV": {"r²SCAN+rVV10": -0.03, "HSE06-D3(BJ)": -0.04, "rev-vdW-DF2": -0.04, "RPBE": -0.03}, "agreement": "The slab's 3 methods with dispersion agree on the sign, and span 0.01 eV."}], "states": {"about": "All of these are r²SCAN+rVV10's, unless a key names another method. An atom's number is its place in the cell, and a bonded neighbour is any atom within about 1.3 times the sum of the covalent radii, which at a saddle can be a mere contact. Bader's charges are left out where their basins were doubtful, and on a slab with covalent bonds between like atoms, where their signs can mislead. Löwdin's are on another scale, and are too positive by the electrons that their orbitals miss, as their mean shows. A slab's gap and edges are those of the whole thin slab at its k-points, surface states and underside included, so they aren't the material's own. Those points omit Γ, so they can overstate even the slab's gap, and serve only to compare states. The dipole is the whole cell's, and is positive where its positive end is on top.", "each": [{"state": "C in the top atomic layer", "formula": "Si₂₂₃CH₄₈", "forms_relaxed_by_dft": 1, "bonded_neighbours_Å": {"C11": "H271 1.10, Si27 1.93, Si23 1.93, Si12 1.96"}, "loewdin_charges_e": {"C11": -0.83, "mean of all atoms": 0.04}, "gap_eV": {"r²SCAN+rVV10": 1.12, "HSE06-D3(BJ)": 1.56}, "band_edges_from_the_vacuum_eV": {"r²SCAN+rVV10": {"highest_filled": -4.83, "lowest_empty": -3.71}, "HSE06-D3(BJ)": {"highest_filled": -5.07, "lowest_empty": -3.51}}, "dipole_e_Å": 0.31, "positions_Å": "C11 8.16 7.46 24.51; Si12 10.10 7.46 24.74; Si23 7.64 5.81 23.64; Si27 7.64 9.10 23.64; H271 7.74 7.46 25.52"}, {"state": "C in the second atomic layer", "formula": "Si₂₂₃CH₄₈", "forms_relaxed_by_dft": 1, "bonded_neighbours_Å": {"C23": "Si39 1.94, Si7 1.94, Si11 1.94, Si38 1.96"}, "loewdin_charges_e": {"C23": -0.85, "mean of all atoms": 0.04}, "gap_eV": {"r²SCAN+rVV10": 1.13, "HSE06-D3(BJ)": 1.56}, "band_edges_from_the_vacuum_eV": {"r²SCAN+rVV10": {"highest_filled": -4.87, "lowest_empty": -3.75}, "HSE06-D3(BJ)": {"highest_filled": -5.11, "lowest_empty": -3.55}}, "dipole_e_Å": 0.26, "positions_Å": "Si7 7.98 4.06 24.53; Si11 7.98 7.12 24.53; C23 7.65 5.59 23.38; Si38 5.93 5.59 22.46; Si39 9.17 5.59 22.17"}, {"state": "C in the third atomic layer (between the dimer rows)", "formula": "Si₂₂₃CH₄₈", "forms_relaxed_by_dft": 1, "bonded_neighbours_Å": {"C38": "Si23 1.99, Si22 1.99, Si54 1.99, Si58 1.99"}, "loewdin_charges_e": {"C38": -0.79, "mean of all atoms": 0.04}, "gap_eV": {"r²SCAN+rVV10": 1.13, "HSE06-D3(BJ)": 1.56}, "band_edges_from_the_vacuum_eV": {"r²SCAN+rVV10": {"highest_filled": -4.89, "lowest_empty": -3.76}, "HSE06-D3(BJ)": {"highest_filled": -5.12, "lowest_empty": -3.57}}, "dipole_e_Å": 0.25, "positions_Å": "Si22 3.92 5.59 23.31; Si23 7.26 5.59 23.31; C38 5.59 5.59 22.24; Si54 5.59 3.97 21.09; Si58 5.59 7.21 21.09"}, {"state": "C in the third atomic layer (under a dimer row)", "formula": "Si₂₂₃CH₄₈", "forms_relaxed_by_dft": 1, "bonded_neighbours_Å": {"C39": "Si55 1.94, Si59 1.94, Si23 1.96, Si24 1.96"}, "loewdin_charges_e": {"C39": -0.83, "mean of all atoms": 0.04}, "gap_eV": {"r²SCAN+rVV10": 1.13, "HSE06-D3(BJ)": 1.56}, "band_edges_from_the_vacuum_eV": {"r²SCAN+rVV10": {"highest_filled": -4.86, "lowest_empty": -3.73}, "HSE06-D3(BJ)": {"highest_filled": -5.09, "lowest_empty": -3.54}}, "dipole_e_Å": 0.28, "positions_Å": "Si23 7.81 5.59 23.26; Si24 10.84 5.59 23.26; C39 9.32 5.59 22.03; Si55 9.32 3.99 20.93; Si59 9.32 7.20 20.93"}, {"state": "C in the fourth atomic layer (between the dimer rows)", "formula": "Si₂₂₃CH₄₈", "forms_relaxed_by_dft": 1, "bonded_neighbours_Å": {"C58": "Si42 1.99, Si38 1.99, Si74 1.99, Si75 1.99"}, "loewdin_charges_e": {"C58": -0.79, "mean of all atoms": 0.04}, "gap_eV": {"r²SCAN+rVV10": 1.13, "HSE06-D3(BJ)": 1.56}, "band_edges_from_the_vacuum_eV": {"r²SCAN+rVV10": {"highest_filled": -4.88, "lowest_empty": -3.76}, "HSE06-D3(BJ)": {"highest_filled": -5.12, "lowest_empty": -3.56}}, "dipole_e_Å": 0.25, "positions_Å": "Si38 5.59 5.87 22.08; Si42 5.59 9.05 22.08; C58 5.59 7.46 20.88; Si74 4.02 7.46 19.65; Si75 7.16 7.46 19.65"}, {"state": "C in the fourth atomic layer (under a dimer row)", "formula": "Si₂₂₃CH₄₈", "forms_relaxed_by_dft": 1, "bonded_neighbours_Å": {"C59": "Si39 1.96, Si43 1.96, Si75 1.96, Si76 1.96"}, "loewdin_charges_e": {"C59": -0.81, "mean of all atoms": 0.04}, "gap_eV": {"r²SCAN+rVV10": 1.13, "HSE06-D3(BJ)": 1.56}, "band_edges_from_the_vacuum_eV": {"r²SCAN+rVV10": {"highest_filled": -4.86, "lowest_empty": -3.74}, "HSE06-D3(BJ)": {"highest_filled": -5.1, "lowest_empty": -3.54}}, "dipole_e_Å": 0.27, "positions_Å": "Si39 9.32 5.87 21.89; Si43 9.32 9.05 21.89; C59 9.32 7.46 20.74; Si75 7.69 7.46 19.65; Si76 10.95 7.46 19.65"}, {"state": "C in the sixth atomic layer", "formula": "Si₂₂₃CH₄₈", "forms_relaxed_by_dft": 1, "bonded_neighbours_Å": {"C87": "Si102 1.98, Si75 1.98, Si71 1.98, Si103 1.99"}, "loewdin_charges_e": {"C87": -0.8, "mean of all atoms": 0.04}, "gap_eV": {"r²SCAN+rVV10": 1.14, "HSE06-D3(BJ)": 1.57}, "band_edges_from_the_vacuum_eV": {"r²SCAN+rVV10": {"highest_filled": -4.88, "lowest_empty": -3.74}, "HSE06-D3(BJ)": {"highest_filled": -5.12, "lowest_empty": -3.55}}, "dipole_e_Å": 0.26, "positions_Å": "Si71 7.42 4.00 19.24; Si75 7.42 7.19 19.24; C87 7.43 5.59 18.07; Si102 5.86 5.59 16.87; Si103 9.06 5.59 16.92"}, {"state": "C in the ninth atomic layer", "formula": "Si₂₂₃CH₄₈", "forms_relaxed_by_dft": 1, "bonded_neighbours_Å": {"C139": "Si122 1.98, Si151 1.98, Si155 1.99, Si123 1.99"}, "loewdin_charges_e": {"C139": -0.8, "mean of all atoms": 0.04}, "gap_eV": {"r²SCAN+rVV10": 1.14, "HSE06-D3(BJ)": 1.57}, "band_edges_from_the_vacuum_eV": {"r²SCAN+rVV10": {"highest_filled": -4.89, "lowest_empty": -3.75}, "HSE06-D3(BJ)": {"highest_filled": -5.12, "lowest_empty": -3.55}}, "dipole_e_Å": 0.26, "positions_Å": "Si122 5.86 7.46 15.05; Si123 9.05 7.46 15.09; C139 7.46 7.46 13.89; Si151 7.46 5.85 12.72; Si155 7.46 9.06 12.72"}]}, "run_times": ["r²SCAN+rVV10 relaxation in our DFT code, with the learned potential PET-MAD choosing the steps, 8 runs (272 atoms): 121 to 245 s each on 16 vCPUs (AMD EPYC, Intel Xeon).", "r²SCAN+rVV10 single point in our DFT code, with a search for lower electronic states, 8 runs (272 atoms): 198 to 402 s each on 16 vCPUs (AMD EPYC, Intel Xeon).", "rev-vdW-DF2 single point in our DFT code, with a search for lower electronic states, 8 runs (272 atoms): 115 to 211 s each on 16 vCPUs (AMD EPYC).", "RPBE single point in our DFT code, with a search for lower electronic states, 8 runs (272 atoms): 104 to 271 s each on 16 vCPUs (AMD EPYC).", "HSE06-D3(BJ) single point in our DFT code, with a search for lower electronic states, 8 runs (272 atoms): 30 to 38 s each on one H200."]}